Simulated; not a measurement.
{"step": "SiH2SiH2* → 2 SiH2*", "face": "Ti₅Si₃(0001)", "about": "Part of a network of reactions for the thermal atomic layer deposition of Ti5Si3 on itself. The slab was cut from the crystal at rev-vdW-DF2's lattice (a = 7.444, c = 5.105 Å), and is 7.7 Å thick, with its lowest 53% of atoms held and Si and Ti outermost. In rev-vdW-DF2 it had the lowest surface energy of 13 endings of 3 low-index faces that aren't polar, each in its smallest cell, at chemical potentials midway between those of the film's equilibria with its two neighbouring solids. It's a magnet in rev-vdW-DF2, with up to 0.3 μB on an atom, and the learned potentials that proposed its structures take no spin. In rev-vdW-DF2's tests of this slab with Cl, CO and an adatom, a finer k-mesh than the energies' moved an energy of adsorption by up to 0.005 eV (0.2%), and more held layers by 0.08 eV (3.8%), where the percentages are of those energies' mean size. The moments lie in the slab's held underside, and the calculated crystal has none. They vary by a few μB a cell with the method and the k-mesh, at little cost in energy. r²SCAN+rVV10 would make the clean slab a stronger magnet, and 10 meV an atom lower than without spin, but that state isn't used.", "method": "Plane-wave PAW DFT in our DFT code. rev-vdW-DF2 made the structures and vibrations, from starts that learned potentials proposed, and r²SCAN+rVV10, optB88-vdW and RPBE are single points on those structures. optB88-vdW is close kin to rev-vdW-DF2, so their agreement shows little, and RPBE has no dispersion, so it binds large fragments too weakly. A star marks what is adsorbed. Each fragment is alone in its cell on a clean face, where a film that grows is crowded and rough. Energies are electronic, with no zero-point energy unless they say so. The slab is Ti54Si36, with its lowest 48 atoms held, in a cell of 1.44 nm² by 25 Å, with a dipole correction. Its k-mesh is 2×2 shifted for structures and 3×3 shifted for energies, which are extrapolated from a Gaussian smearing of 0.2 eV. Each energy had a search for lower electronic states. rev-vdW-DF2's also tested for a magnet, and the other methods have spin only where it found one. Wavenumbers are with the slab held still, so by the reduced mass the stretch of a bond to one of its atoms is too low, by up to about half where that atom is much the lighter. Reactants and products are each at their lowest found, and apart, from runs that aren't among those timed here. Atoms count as bonded within 1.22 times the sum of their covalent radii plus 0.1 Å, and hollows of different stacking aren't told apart.", "search": "The learned potential PET-MAD began 18 scans and 40 guesses with the bonds half made, and refined the lowest, which it also tried at 24 other places. Another learned potential climbed from 32 copies of the lowest tops. DFT tried 3 of the lowest paths, and a lower one may exist. Moves between sites and conformers are taken to be faster than the step. One calculator jumped between all these structures, which is the likely cause of any warning on its trajectory's energy.", "known_errors": ["Against 15 barriers of small molecules on Ru, Rh, Ir and NiAl, derived from measurements (three are those of functionals that match molecular beams, one of them RPBE), the mean absolute error was 0.41 eV (46% of the mean size) in rev-vdW-DF2, 0.50 (55%) in r²SCAN+rVV10, 0.35 (39%) in optB88-vdW and 0.16 (18%) in RPBE. On average rev-vdW-DF2 put the 7 from the gas 0.56 eV (77%) too low, the 5 splittings on the surface 0.29 eV (31%) too low and the 3 recombinations 0.28 eV (22%) too high. In rev-vdW-DF2, 29 differences between them of over 0.2 eV (0.87 on average) were 58% off, and 86% had the right sign. So rev-vdW-DF2 missed our pass mark (0.2 eV and 25%, with differences under 50% off and 85% right in sign). RPBE met it. Trends between faces are barely tested. No measured case had a halogen, a precursor or a large ligand, or was on Mo or a silicide.", "A random 162 steps were searched again on PET-MAD alone, about three times as hard and from another seed. In rev-vdW-DF2 its top was over 0.1 eV lower (about 14% of a typical barrier) in 24, and that much higher in 11. Only 10 of the lower ones were converged saddles that lead to the products, and those were at most 0.5 eV lower.", "As a test of the program alone, VASP made r²SCAN+rVV10 single points on the same structures for 1099 steps of smaller fragments without spin. Its barriers differed from our DFT code's by a mean 0.004 eV (0.6% of their mean size), and by at most 0.03."], "outcome": "The top is a saddle that was converged on DFT's forces, with a negative curvature along its mode. DFT relaxations from its two sides gave the structures before and after it. Those could stop at 0.05 eV/Å, so either may be a shelf and no true minimum.", "top_above_the_reactants_eV": {"rev-vdW-DF2": 0.77, "r²SCAN+rVV10": 0.9, "optB88-vdW": 0.8, "RPBE": 0.84, "range": "0.13 eV, 16% of their mean size (0.13 eV without RPBE)"}, "reaction_energy_eV": {"rev-vdW-DF2": -0.59, "r²SCAN+rVV10": -0.52, "optB88-vdW": -0.57, "RPBE": -0.36, "range": "0.23 eV, 45% of their mean size (0.07 eV without RPBE)", "signs": "agree"}, "rates": {"about": "By transition-state theory, at kT/h over the highest in free energy of the top and the two sides, with no tunnelling, diffusion or count of equivalent paths. Where two fragments meet, a constant is per site, and is to be multiplied by both coverages. The adsorbate's atoms vibrate harmonically on a rigid slab, with imaginary modes and those under 50 cm⁻¹ raised to that, which understates the entropy of what is loosely bound.", "°C": [200, 300, 400], "forward": {"rev-vdW-DF2_zero_point_change_to_the_top_eV": -0.07, "rev-vdW-DF2_prefactor_over_the_top_at_300_°C_per_s": "9.4e+12", "log10_rate_constant_per_s": {"rev-vdW-DF2": [5.5, 6.8, 7.8], "r²SCAN+rVV10": [4.1, 5.7, 6.8], "optB88-vdW": [5.1, 6.6, 7.6], "RPBE": [4.8, 6.3, 7.3], "range": [1.4, 1.1, 1.0], "range_without_RPBE": [1.4, 1.1, 1.0]}}, "backward": {"rev-vdW-DF2_zero_point_change_to_the_top_eV": -0.03, "rev-vdW-DF2_prefactor_over_the_top_at_300_°C_per_s": "2.0e+13", "log10_rate_constant_per_s": {"rev-vdW-DF2": [-0.9, 1.6, 3.4], "r²SCAN+rVV10": [-1.6, 1.1, 3.0], "optB88-vdW": [-1.1, 1.5, 3.3], "RPBE": [0.8, 3.0, 4.6], "range": [2.4, 1.9, 1.6], "range_without_RPBE": [0.7, 0.5, 0.4]}}}, "in_rev-vdW-DF2": {"apart": {"SiH2SiH2*": "Si to 1 Si and 2 Ti (×2); H to 1 Ti (×2)", "SiH2*": "Si to 3 Ti; H to 1 Ti (×2)"}, "along_the_path": {"before": {"eV_against_the_top_on_the_structures_mesh": -0.39, "parting_Si1–Si4_Å": 2.47, "bonded": "Si to 1 Si and 1 Ti; Si to 3 Ti; H to 1 Ti"}, "top": {"eV_against_the_top_on_the_structures_mesh": 0.0, "parting_Si1–Si4_Å": 3.23, "bonded": "Si to 1 Si and 2 Ti; Si to 3 Ti; H to 1 Ti"}, "after": {"eV_against_the_top_on_the_structures_mesh": -0.67, "parting_Si1–Si4_Å": 4.32, "bonded": "Si to 2 Si and 2 Ti; H to 1 Ti (×3); Si to 3 Ti"}}, "at_the_top": {"bonds_to_the_slab_Å": {"Si1–Si(s)": [2.52], "Si1–Ti(s)": [2.63, 2.87], "Si4–Ti(s)": [2.45, 2.58, 2.58], "H5–Ti(s)": [2.08]}, "own_bonds_Å": {"Si1–H2": 1.51, "Si1–H3": 1.52, "Si4–H5": 1.59, "Si4–H6": 1.56}, "bader_charge_e": -1.02, "bader_charges_e": {"Si1": 1.05, "H2": -0.64, "H3": -0.65, "Si4": 0.52, "H5": -0.65, "H6": -0.65}, "work_function_eV": {"clean": 4.54, "with_it": 4.65}, "d_band_centre_of_the_bonded_atoms_when_clean_eV": 1.02, "moment_of_the_cell_μB": {"clean": 2.07, "with_it": 1.99}, "largest_move_of_a_slab_atom_Å": 0.29, "wavenumbers_cm-1": "85i 124 212 221 264 274 317 467 490 506 565 586 861 949 1650 1788 1963 2030", "structure_Å": "Si1 0.00 0.00 1.56; H2 0.96 0.78 2.43; H3 -0.12 -1.31 2.34; Si4 -3.23 0.10 1.57; H5 -4.67 0.66 1.92; H6 -3.38 -1.39 1.98; Ti(s) 0.94 0.09 -1.15; Ti(s) -1.73 1.01 -0.14; Si(s) -0.93 -1.43 -0.28; Ti(s) -3.42 -1.79 -0.18; Ti(s) -4.97 0.98 -0.11"}}, "doubts": ["Some of these results are doubtful; see the notes after them."], "notes_on_the_results": {"doubts": ["SiH2SiH2* has no spin in r²SCAN+rVV10, which would make the slab a stronger magnet. Its energy includes rev-vdW-DF2's change with spin less the clean slab's, of -0.01 eV.", "SiH2SiH2* had the program's warning on its electronic state: unconfirmed state.", "SiH2* has no spin in r²SCAN+rVV10, which would make the slab a stronger magnet. Its energy includes rev-vdW-DF2's change with spin less the clean slab's, of -0.01 eV.", "SiH2* had the program's warning on its electronic state: unconfirmed state.", "The top has no spin in r²SCAN+rVV10, which would make the slab a stronger magnet. Its energy includes rev-vdW-DF2's change with spin less the clean slab's, of 0.00 eV.", "The top had the program's warning on its electronic state: unconfirmed state."]}, "run_times": ["a search for a fragment's poses with the learned potential PET-MAD (96 atoms): 288 s on 16 vCPUs (AMD EPYC).", "a search for a step's saddles with the learned potential PET-MAD (96 atoms): 929 s on 16 vCPUs (AMD EPYC).", "rev-vdW-DF2 search for a saddle and its ends in our DFT code, with the learned potential PET-MAD choosing the steps (96 atoms): 12,496 s on 16 vCPUs (Intel Xeon).", "rev-vdW-DF2 relaxation of a slab in our DFT code (90 atoms): 360 s on 16 vCPUs (AMD EPYC).", "rev-vdW-DF2 single point on a slab in our DFT code, with a search for lower electronic states, 5 runs (90 to 96 atoms): 38 to 9,352 s each on 16 vCPUs (AMD EPYC, Intel Xeon).", "r²SCAN+rVV10 single point on a slab in our DFT code, with a search for lower electronic states, 2 runs (90 to 96 atoms): 334 to 427 s each on 16 vCPUs (Intel Xeon).", "optB88-vdW single point on a slab in our DFT code, with a search for lower electronic states, 2 runs (90 to 96 atoms): 889 to 3,963 s each on 16 vCPUs (AMD EPYC, Intel Xeon).", "RPBE single point on a slab in our DFT code, with a search for lower electronic states, 2 runs (90 to 96 atoms): 1,175 to 1,795 s each on 16 vCPUs (AMD EPYC, Intel Xeon).", "searches for saddles and their ends with a learned potential, and not DFT (96 atoms): 17 s on one shared H100.", "rev-vdW-DF2 force constants of an adsorbate by finite differences in our DFT code (96 atoms): 1,016 s on 16 vCPUs (AMD EPYC)."]}